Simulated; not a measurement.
{"formula": "Rb2TlBiF6", "space_group": "P2_1/c", "property": "relaxed structure and formation energy", "method": {"name": "r²SCAN", "program": "dft", "known_error": "On oxides and halides in our tests, it missed measured formation enthalpies by 0.07 eV per atom and volumes by 1% on average. Its competing phases and elements may have used any of our builds. Put on one zero, their energies agreed within 0.13 meV per atom in nine of ten, but about one magnetic run in fifty ended in another state."}, "notes": ["A learned potential took the relaxation's first steps, and DFT finished it. No distortion of lower symmetry was looked for, except any that an order of spins or orbitals brings, so the crystal may be unstable against one.", "The values with spin–orbit coupling rest on a further run, with no atom moved. All the others leave it out. In our tests on four compounds of Pb, formation energies lay 0.12 eV per atom below measured enthalpies on average without the coupling, and 0.03 below with it.", "The hull is built from a list of measured and predicted phases of these elements, in the same method. Most of those were relaxed by a learned potential and then loosely by DFT, which in a few left the potential's cell as it was.", "Without spin–orbit coupling, which lowers free atoms of Tl, Pb, Bi and Po, the cohesive energy is too high.", "A label such as F1 counts that element's sites, in the structure's order.", "The formation energy is relative to bcc Rb, hcp Tl, rhombohedral Bi and F₂ molecules.", "Without spin–orbit coupling, the gap in r²SCAN of a compound of Pb, Bi or Po can be far wider than the real one, as it is in PbTe and Bi₂Te₃.", "With spin–orbit coupling a gap in r²SCAN is usually too narrow, so it needn't be nearer the real one than the gap without."], "caution": "Some of these results are doubtful; see the notes after them.", "values": {"formation_energy_eV_per_atom": -2.601, "energy_above_hull_meV_per_atom": 36, "cohesive_energy_eV_per_atom": 3.71, "band_gap_eV": 4.05, "gap_is_direct": false, "least_direct_gap_eV": 4.08, "density_g_per_cm3": 5.39, "volume_Å3_per_atom": 21.53, "magnetic_order": "none", "formation_energy_with_spin_orbit_eV_per_atom": -2.524, "band_gap_with_spin_orbit_eV": 3.23, "least_direct_gap_with_spin_orbit_eV": 3.23, "dimensions_of_bonding": 3, "is_polar": false, "nearest_neighbours_Å": {"Bi–F": 2.27, "Tl–F": 2.7, "Rb–F": 2.79}, "neighbours": {"Rb": "8 F at 2.79 to 3.57 Å [1 more F at 4.02 Å]", "Tl": "6 F (2 at 2.70, 2 at 2.74 and 2 at 2.77 Å) [TlF₆ octahedron, angles 83 to 97°]", "Bi": "6 F at 2.27 Å [BiF₆ octahedron]", "F1": "1 Bi at 2.27 Å, 1 Tl at 2.70 Å and 3 Rb (1 at 2.83, 1 at 3.14 and 1 at 3.30 Å)", "F2": "1 Bi at 2.27 Å, 1 Tl at 2.77 Å and 3 Rb (1 at 2.81, 1 at 3.01 and 1 at 3.57 Å)", "F3": "1 Bi at 2.27 Å, 1 Tl at 2.74 Å and 2 Rb at 2.79 and 2.84 Å"}, "shortest_distances_of_other_pairs_Å": {"Rb–Tl": 3.86, "Rb–Bi": 3.91}, "lowest_mixture_of_other_formulas": [{"formula": "Rb2BiF5", "space_group": "Pnma", "share_of_atoms": 0.8, "formation_energy_eV_per_atom": -2.826, "structure_is_from": "Alexandria"}, {"formula": "TlF", "space_group": "Pbcm", "share_of_atoms": 0.2, "formation_energy_eV_per_atom": -1.882, "structure_is_from": "the Materials Project"}], "energy_above_that_mixture_meV_per_atom": 36}, "structure": {"cell": {"a": 6.621, "b": 6.92, "c": 11.394, "beta": 124.44}, "sites": [["Rb", "4e", 0.2266, 0.0534, 0.746], ["Tl", "2a", 0, 0, 0], ["Bi", "2d", 0.5, 0, 0.5], ["F", "4e", 0.1757, 0.1811, 0.451], ["F", "4e", 0.2536, 0.7354, 0.4282], ["F", "4e", 0.3894, 0.0583, 0.2751]], "relaxed_in": "r²SCAN", "before_relaxation": {"source": "a calculated one from the Alexandria database", "space_group": "P2_1/c", "cell": {"a": 6.728, "b": 6.988, "c": 11.652, "beta": 124.6}, "sites": [["Rb", "4e", 0.2293, 0.0494, 0.7456], ["Tl", "2a", 0, 0, 0], ["Bi", "2d", 0.5, 0, 0.5], ["F", "4e", 0.1776, 0.1804, 0.4521], ["F", "4e", 0.256, 0.7349, 0.4293], ["F", "4e", 0.3883, 0.0571, 0.2772]]}}, "notes_on_the_results": {"notes": ["Through its 6 F, Tl shares corners with 6 Bi. Through its 6 F, Bi shares corners with 6 Tl. That count leaves out Rb.", "Learned potentials relaxed some other structures of this formula and put them higher, and DFT didn't calculate them, so one may still be lower. The nearest is in space group Fm-3m, and is estimated to lie about 55 meV per atom higher.", "The relaxed crystal is itself among the listed phases, one from Alexandria.", "No moments survive from a start with parallel spins.", "The band gap is indirect, from Γ to the zone-boundary point k = (0.5, 0.5, −0.5). The least direct gap lies at Γ. Here k is in the reciprocal axes of the conventional cell."]}, "run_times": {"relaxation_and_ground_state": ["The learned potential PET-MAD, first guess at the structure, which DFT may not use (20 atoms): 13 s on 4 vCPUs (Intel Xeon).", "r²SCAN single point, 2 runs (20 atoms): 12 s (18 k-points) and 36 s (24 k-points, spin-polarised) on 4 vCPUs (Intel Xeon).", "r²SCAN single point (20 atoms, 96 k-points): 11 s on 16 vCPUs (Intel Xeon).", "r²SCAN relaxation (20 atoms, 24 k-points, 4 steps): 12 s on 16 vCPUs (Intel Xeon).", "r²SCAN single point with band energies, 2 runs (20 atoms, 24 k-points): 8 s (bands at 21 k-points) and 24 s (bands at 78 k-points) on 16 vCPUs (Intel Xeon).", "r²SCAN+SOC single point with band energies, 2 runs (20 atoms, 18 k-points): 18 s (with a search for the band edges over many further k-points) and 30 s (bands at 11 k-points) on 16 vCPUs (Intel Xeon).", "Together these used 32 vCPU-minutes."]}}